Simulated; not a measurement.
{"formula": "SrIn2SnO6", "space_group": "R3", "property": "orbital make-up of the electronic states", "method": {"name": "r²SCAN, with Löwdin's projections of the states", "program": "our DFT code", "known_error": "In our tests on 61 crystals, our DFT code and VASP agreed within 0.05 eV on a centre and 1 point on a share nine times in ten, but another choice of orbitals often changes a share by 10 to 60% of itself, and typically moves a centre by 0.1 eV, or by 0.3 for an early metal's d and 0.7 for a metal's p."}, "notes": ["Our DFT code projects the states on free atoms' orbitals, made orthogonal by Löwdin's method, and our own script averages over energy, so counts and shares are approximate.", "A shell's centre is the mean energy of the middle 80% of its filled states, over all its element's atoms, and its marks are the means around their 10% and 90% points. Its count includes its share of the bonds, so a formally empty shell has one too.", "What a shell has below the lowest energy that is counted, as in the 2s bands of N, O and F, is left out, so its count can be short.", "Energies are from the valence-band top, and states are counted down to −12 eV, or −17 for In 5s and Sn 5s. A shell may have gaps between its marks, so its centre is a mean and needn't be a level. Weight in a distant band can pull a mark far out, and the centre too.", "The shares of the highest filled and the lowest empty state are means over any states that are degenerate with them. Those within 0.3 eV can differ, since a flatter band nearby can outweigh that state.", "The empty d shell of Sr is projected on for the shares, and not for the counts.", "The d shell of Sr is wide enough to take in part of the neighbours' states, so its weight in the filled states can be too high.", "These states are calculated without spin–orbit coupling, which would split In 5p and Sn 5p.", "The remaining notes are on the crystal's structure and ground state.", "The gap of an oxide of Zn, Cd, In or tetravalent Sn in r²SCAN is often half the real one."], "caution": "Some of these results are doubtful; see the notes after them.", "values": {"filled_shells": {"In 5s": {"electrons_per_atom": 0.6, "centre_eV": -4.59, "lower_mark_eV": -6.8, "upper_mark_eV": -2.6}, "In 5p": {"electrons_per_atom": 0.7, "centre_eV": -2.61, "lower_mark_eV": -4.2, "upper_mark_eV": -1.2}, "Sn 5s": {"electrons_per_atom": 0.7, "centre_eV": -5.73, "lower_mark_eV": -6.1, "upper_mark_eV": -4.6}, "Sn 5p": {"electrons_per_atom": 0.9, "centre_eV": -3.09, "lower_mark_eV": -4.2, "upper_mark_eV": -1.9}, "O 2p": {"electrons_per_atom": 5.0, "centre_eV": -1.68, "lower_mark_eV": -4.4, "upper_mark_eV": -0.2}}, "shares_within_0.3_eV_of_the_valence_band_top_percent": {"O 2p": 94, "Sr 4d": 1, "the rest": 4}, "shares_within_0.3_eV_of_the_conduction_band_bottom_percent": {"In 5s": 30, "O 2p": 11, "Sn 5s": 10, "Sn 5p": 3, "In 5p": 2, "Sr 4d": 1, "the rest": 43}, "shares_of_the_highest_filled_state_percent": {"O 2p": 95, "Sr 4d": 1, "the rest": 4}, "shares_of_the_lowest_empty_state_percent": {"In 5s": 32, "Sn 5s": 10, "O 2p": 7, "Sn 5p": 3, "In 5p": 1, "the rest": 46}}, "structure": {"cell": {"a": 5.619, "c": 14.9}, "sites": [["Sr", "3a", 0, 0, 0], ["In", "3a", 0, 0, 0.2226], ["In", "3a", 0, 0, 0.7315], ["Sn", "3a", 0, 0, 0.525], ["O", "9b", 0.0058, 0.3259, 0.1305], ["O", "9b", 0.0906, 0.7219, 0.2876]], "relaxed_in": "r²SCAN", "starting_structure": "a calculated one from the Alexandria database"}, "ground_state": {"method": "r²SCAN", "program": "our DFT code", "energy_above_hull_meV_per_atom": 74, "magnetic_order": "none"}, "notes_on_the_results": {"notes": ["The rest of the states lies in shells that aren't named, such as most elements' outer s, or in no orbital, as between the atoms. At the conduction-band bottom it is so large that the named shells are a poor description. Most metals' empty p shells aren't projected on, so their neighbours' counts and shares take in part of that weight."]}, "run_times": {"this_property": ["Our DFT code, r²SCAN single point with density of states, 2 runs (10 atoms, 6×6×6 k-mesh, 12×12×12 k-mesh for the density of states): 35 to 39 s each on 16 vCPUs (Intel Xeon).", "Of these, the runs added for the analysis of the shells (methods run: r²SCAN) used 10 vCPU-minutes.", "Of these, the runs added for the analysis of the band edges (methods run: r²SCAN) used 9.3 vCPU-minutes.", "A calculation may also rest on runs that weren't added for it."]}}